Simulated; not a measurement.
{"formula": "CuInSn", "space_group": "C2/m", "property": "Bader charges", "method": {"name": "r²SCAN, with Bader's analysis of the density", "program": "our DFT code", "known_error": "In our tests on over 100 crystals, our DFT code's and VASP's mean charges of an element differed by 0.01 e in the median, and by about 0.3 e at most, in perchlorates, where our DFT code's match a calculation with all the electrons."}, "notes": ["A Bader charge is not an oxidation state: in a salt it's usually smaller, and in an alloy it also counts how the atoms share the space.", "Our own script averages the atoms' charges, and gives any maximum of the density on a bond between two like atoms of a non-metal or metalloid to those atoms.", "Electrons between the atoms, as in an electride, count as an atom's unless the density has a maximum there.", "The values leave out spin–orbit coupling.", "The remaining notes are on the crystal's structure and ground state.", "r²SCAN puts grey tin, the reference for Sn, about 0.1 eV per atom too far below white tin, the metal (against the real difference in Mehl et al., arXiv:2010.07168). So a metal's formation energy can be about 0.1 eV too high for each Sn atom, as our fit to measured intermetallics also finds, with a wide scatter. That changes its energy above the hull only where elemental Sn is a competing phase."], "caution": "The crystal's structure or ground state is in some doubt; see the notes after the results.", "structure": {"cell": {"a": 12.435, "b": 4.126, "c": 5.101, "beta": 104.15}, "sites": [["Cu", "4i", 0.2278, 0, 0.3516], ["In", "4i", 0.4314, 0, 0.7143], ["Sn", "4i", 0.1544, 0, 0.8187]], "relaxed_in": "r²SCAN", "starting_structure": "a calculated one from the Alexandria database"}, "values": {"mean_charges_e": {"Cu": -0.32, "In": 0.23, "Sn": 0.1}, "mean_basin_volumes_Å3": {"Cu": 14.9, "In": 23.3, "Sn": 25.2}}, "ground_state": {"method": "r²SCAN", "program": "our DFT code", "energy_above_hull_meV_per_atom": 87, "magnetic_order": "none"}, "notes_on_the_results": {"notes": ["The remaining notes are on the crystal's structure and ground state.", "Another structure of this formula, one from Alexandria in space group F-43m, lies 61 meV per atom below the crystal."]}, "run_times": {"this_property": ["Our DFT code, r²SCAN single point with Bader charges (6 atoms, 720 k-points): 63 s on 4 vCPUs (Intel Xeon)."]}}